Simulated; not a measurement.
{"formula": "ScFe2Ge2", "space_group": "Pbcm", "property": "magnetic ground state among collinear orders", "method": {"name": "r²SCAN", "program": "dft", "known_error": "On insulators without a U in our tests, it told rightly whether a magnet has a net moment or is an antiferromagnet in 124 of 135, missed measured ordered moments by 0.4 μB on average, and gave an order to 9 of 22 that really have none. Its competing phases and elements may have used any of our builds. Put on one zero, their energies agreed within 0.13 meV per atom in nine of ten, but about one magnetic run in fifty ended in another state."}, "notes": ["The moments are spins alone, and a site's is that within a sphere whose radius is about 0.4 of its atom's shortest bond.", "A label such as Fe1 counts that element's sites, in the structure's order.", "r²SCAN puts the magnetic metals Cr, Fe and Co too low in energy beside many of their compounds, so one that has been made can seem unstable, most of all where that element is among its competing phases."], "caution": "Some of these results are doubtful; see the notes after them.", "structure": {"cell": {"a": 7.666, "b": 7.253, "c": 5.211}, "sites": [["Sc", "4d", 0.2451, 0.0939, 0.25], ["Fe", "4c", 0.6158, 0.25, 0], ["Fe", "4d", 0.1135, 0.4867, 0.25], ["Ge", "4c", 0.9505, 0.25, 0], ["Ge", "4d", 0.4134, 0.442, 0.25]], "relaxed_in": "r²SCAN", "starting_structure": "a guess, made by putting other elements into another crystal's structure, and relaxing or resizing it with learned potentials"}, "values": {"magnetic_order": "antiferromagnetic", "kind_of_order_is_decided_in_this_method": true, "net_moment_μB_per_formula_unit": 0.0, "site_moments_μB": {"Sc": [0.07, -0.07], "Fe1": [2.53, -2.53], "Fe2": [1.62, -1.62]}, "list_of_orders": [{"order": "the ground state's order (spins opposed in none of the Fe1–Fe1 pairs at 2.61 Å, none of the Fe1–Fe2 pairs at 3.11 Å and all of the Fe2–Fe2 pairs at 3.14 Å)", "energy_meV_per_magnetic_atom": -179}, {"order": "spins opposed in none of the Fe1–Fe1 pairs at 2.61 Å, all of the Fe1–Fe2 pairs at 3.11 Å and all of the Fe2–Fe2 pairs at 3.14 Å", "energy_meV_per_magnetic_atom": -72}, {"order": "spins opposed in none of the Fe1–Fe1 pairs at 2.61 Å, all of the Fe1–Fe2 pairs at 3.11 Å and none of the Fe2–Fe2 pairs at 3.14 Å", "energy_meV_per_magnetic_atom": -34}, {"order": "spins opposed in all of the Fe1–Fe1 pairs at 2.61 Å, half of the Fe1–Fe2 pairs at 3.11 Å and none of the Fe2–Fe2 pairs at 3.14 Å", "energy_meV_per_magnetic_atom": -22}, {"order": "parallel spins (2.4 μB on only half of the Fe)", "energy_meV_per_magnetic_atom": 0}]}, "ground_state": {"method": "r²SCAN", "program": "dft", "energy_above_hull_meV_per_atom": 42}, "notes_on_the_results": {"notes": ["By their coarse meshes of k-points, the list's energies can be several meV off.", "Another structure of this formula, one built by analogy with a form of YFe₂Ge₂, in space group I4/mmm, lies 22 meV per atom below the crystal.", "Spins are parallel out to 3.11 Å, and opposed in all of the Fe2–Fe2 pairs at 3.14 Å and in all at 4.02 Å. The spins form alternating (110) layers, 1.1 to 1.4 Å apart.", "This is the lowest state found from 56 collinear starts. The list's distances and energies, per Fe, are from rougher runs with fewer k-points, on one structure close to the final one. With the two compared states relaxed and with the full k-points, this state lies 157 meV per Fe below parallel spins. The list leaves out further states, from +37 up.", "Calculated moments can open a gap as narrow as this crystal's in one that is really a metal, as r²SCAN's do in TaSe₂, though a real gap may also be wider."]}}